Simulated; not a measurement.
{"formula": "BaSn(SO4)2", "space_group": "P-3", "property": "relaxed structure and formation energy", "method": {"name": "r²SCAN", "program": "dft", "known_error": "On oxides and halides in our tests, it missed measured formation enthalpies by 0.07 eV per atom and volumes by 1% on average. Its competing phases and elements may have used any of our builds. Put on one zero, their energies agreed within 0.13 meV per atom in nine of ten, but about one magnetic run in fifty ended in another state."}, "notes": ["A learned potential took the relaxation's first steps, and DFT finished it. No distortion of lower symmetry was looked for, except any that an order of spins or orbitals brings, so the crystal may be unstable against one.", "The values with spin–orbit coupling rest on a further run, with no atom moved. All the others leave it out.", "The hull is built from a list of measured and predicted phases of these elements, in the same method. Most of those were relaxed by a learned potential and then loosely by DFT, which in a few left the potential's cell as it was.", "A label such as O1 counts that element's sites, in the structure's order.", "Our list of phases has no other structure of this formula, so none was compared.", "The gap in r²SCAN is typically 20 to 30% too narrow, by our tests."], "values": {"formation_energy_eV_per_atom": -1.89, "energy_above_hull_meV_per_atom": 91, "cohesive_energy_eV_per_atom": 4.72, "band_gap_eV": 4.22, "gap_is_direct": false, "least_direct_gap_eV": 4.28, "density_g_per_cm3": 3.92, "volume_Å3_per_atom": 15.84, "magnetic_order": "none", "formation_energy_with_spin_orbit_eV_per_atom": -1.887, "band_gap_with_spin_orbit_eV": 4.16, "least_direct_gap_with_spin_orbit_eV": 4.22, "dimensions_of_bonding": 3, "is_polar": false, "nearest_neighbours_Å": {"S–O": 1.48, "Sn–O": 2.47, "Ba–O": 2.92}, "neighbours": {"Ba": "12 O (6 at 2.92 and 6 at 3.00 Å) [distorted BaO₁₂ cuboctahedron]", "Sn": "6 O at 2.47 Å", "S": "4 O at 1.48 Å", "O1": "1 S at 1.48 Å and 3 Ba at 3.00 Å", "O2": "1 S at 1.48 Å, 1 Sn at 2.47 Å (S–O–Sn 140°) and 1 Ba at 2.92 Å"}, "lowest_mixture_of_other_formulas": [{"formula": "BaSO4", "space_group": "Pnma", "share_of_atoms": 0.5, "formation_energy_eV_per_atom": -2.453, "structure_is_from": "the Materials Project"}, {"formula": "Sn(SO4)2", "space_group": "Pbca", "share_of_atoms": 0.306, "formation_energy_eV_per_atom": -1.45, "structure_is_from": "the Materials Project"}, {"formula": "SnO2", "space_group": "P4_2/mnm", "share_of_atoms": 0.167, "formation_energy_eV_per_atom": -1.869, "structure_is_from": "the Materials Project"}, {"formula": "S", "share_of_atoms": 0.028}], "energy_above_that_mixture_meV_per_atom": 91}, "structure": {"cell": {"a": 5.154, "c": 8.264}, "sites": [["Ba", "1a", 0, 0, 0], ["Sn", "1b", 0, 0, 0.5], ["S", "2d", "1/3", "2/3", 0.2274], ["O", "2d", "1/3", "2/3", 0.0482], ["O", "6g", 0.0926, 0.3704, 0.2849]], "relaxed_in": "r²SCAN", "before_relaxation": {"source": "a calculated one from the Alexandria database", "space_group": "P-3", "cell": {"a": 5.308, "c": 8.31}, "sites": [["Ba", "1a", 0, 0, 0], ["Sn", "1b", 0, 0, 0.5], ["S", "2d", "1/3", "2/3", 0.2272], ["O", "2d", "1/3", "2/3", 0.0478], ["O", "6g", 0.1153, 0.3691, 0.2849]]}}, "notes_on_the_results": {"notes": ["Through its 12 O, Ba shares faces with 2 Sn, and edges with 6 Ba and 6 S. Through its 6 O, Sn shares faces with 2 Ba, and corners with 6 S. Through its 4 O, S shares edges with 3 Ba, and corners with 3 Sn.", "The formation energy is relative to bcc Ba, grey Sn, orthorhombic S₈ and O₂ molecules.", "No moments survive from a start with parallel spins.", "The band gap is indirect, from a point near k = (0.66, −0.32, 0.38) to L. The least direct gap lies at a point near k = (0.49, −0.45, 0.34). Here k is in the reciprocal axes of the conventional cell."]}, "run_times": {"relaxation_and_ground_state": ["The learned potential PET-MAD, first guess at the structure, which DFT may not use (12 atoms): 19 s on 4 vCPUs (AMD EPYC).", "r²SCAN single point, 3 runs (12 atoms): from 7 s (36 k-points) to 14 s (245 k-points) on 4 vCPUs (AMD EPYC), summing to 33 s.", "r²SCAN relaxation (12 atoms, 48 k-points, 6 steps): 13 s on 4 vCPUs (AMD EPYC).", "r²SCAN single point with band energies, 3 runs (12 atoms, 48 k-points): from 14 s (bands at 42 k-points) to 19 s (bands at 74 k-points) on 4 vCPUs (AMD EPYC), summing to 50 s.", "r²SCAN+SOC single point with band energies (12 atoms, 36 k-points, bands at 11 k-points): 7 s on 16 vCPUs (AMD EPYC).", "Together these used 9.5 vCPU-minutes."]}}